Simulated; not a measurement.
{"conductor": "W (bcc)", "boundary": "Σ3 (110) twist boundary", "disorientation_deg": 60.0, "guest": "N", "series": ["The resistance that guests add to the Σ3 (110) twist boundary of W (bcc)", "The resistance that N adds to conductors' grain boundaries"], "method": "Landauer transmission at zero bias between two semi-infinite perfect crystals, from plane-wave PAW DFT in our DFT code, in r²SCAN, PBEsol, LAK (the meta-GGA of Lebeda, Aschebrock and Kümmel) and PBEsol+SOC (with spin–orbit coupling), all on one structure. The junction's potential comes from a slab of 70 atoms, with about 15 Å or more of each crystal, k-points that span 38 Å or more, a Gaussian smearing of 0.1 eV and no search for lower electronic states. Each crystal's potential comes from a bulk run of its own. The plane waves fade out smoothly around 510 eV in r²SCAN, 480 eV in PBEsol, 570 eV in LAK and 480 eV in PBEsol+SOC. The conductance per area, G, is averaged over the electrons' energies at 300 K, with the atoms at rest, and is summed over 1,862 inequivalent k-points in r²SCAN, which the program refined. With G₁ and G₂ the perfect crystals' ballistic conductances, the specific resistance is 1/G − (1/G₁ + 1/G₂)/2, a formula that takes the arriving electrons' directions to be randomised. 1 fΩ m² is 10⁻¹⁵ Ω m². Those sizes and methods are of the cell with 4.69 guests per nm². The clean boundary has the same cutoffs, in its own repeat.", "structure_found_by": "The clean boundary is flat, ordered and at 0 K. 3,055 trials on interatomic potentials, ranked by the learned potential PET-MAD, proposed its forms. r²SCAN relaxed the best in a periodic bicrystal, whose boundaries are about 15 Å apart, and this is the lowest that ended soundly, or the simplest that ties with it. It was then set between two perfect crystals at r²SCAN's lattice, which were held at the offset of that bicrystal's grains, and r²SCAN relaxed the 20 Å between them again, in a slab with about 7 Å or more of each. At 1.17 guests per nm², a learned potential proposed the guest's sites, r²SCAN relaxed 7 of them, and the lowest sound one was taken. Each denser cell starts from that site in a smaller repeat, with no new search, so it needn't be the lowest form at its coverage, and whether it would form wasn't calculated. Every cell was relaxed as a bicrystal with guests at one of its two boundaries, whose grains could part and slide, and then between perfect crystals as the clean one was. The guests are an ordered array, and not a random one. The dilute guest had no moment over 0.1 μB, so no cell has spin.", "tests": "On 15 ordered grain boundaries in 11 conductors, 25 Å of each crystal in the slab changed the resistance by at most 0.5%. Relaxing a region about 10 Å thicker around each of those boundaries changed its resistance by at most 2%. As a second code, SIESTA with TBtrans repeated 200 of our smaller ordered boundaries in PBEsol, on the same structures and by the same formula. Of those, 95 had a guest, and 183 were drawn at random. It gave no result on 2 more. Our DFT code's whole resistance differed from SIESTA's by a median 1.3%, and by at most 20%. In seven null tests, in which the guest was the host's own atom in a shaken supercell, the resistance came within 1.5% of the clean boundary's, and our margin for a real change is twice that. Without the refined run, what the guests add in the main method moved by a median 0.2% of the clean boundary's resistance, and by at most 3%, in 51 cells of 19 cases. A null test at copper's coherent twin was then 3.6% off, so without that run the margin is 7% at a boundary that reflects under a tenth.", "lab_check": "We found no usable measurement of what a known amount of an impurity adds to a boundary's resistance. On elemental metals' clean boundaries this method missed its lab check, as in earlier studies, since real polycrystals resisted up to several times as much.", "the_dilute_site": {"about": "In r²SCAN, PBEsol and RPBE, on r²SCAN's structures, scaled to each method's lattice, at a fixed length and at 0 K. A negative energy favours the boundary over the guest's lowest site in the bulk. In 20 tests, twice the area moved such an energy by about 0.04 eV on average (3 to 6% of the mean size), and by 0.2 eV at most. The lab check above isn't of these energies.", "sort": "an added atom", "distance_from_the_boundary's_plane_A": 0.08, "segregation_energy_eV": {"r²SCAN": -1.71, "PBEsol": -1.67, "RPBE": -1.56}}, "by_coverage": [{"guests_per_nm2": 1.17, "guests'_spacing_along_their_rows_and_between_those_A": [9.5, 9.0], "doubts": ["Some of these results are doubtful; see the notes after them."], "results": {"r²SCAN": {"specific_resistance_fOhm_m2": 1.4, "conductance_per_fOhm_m2": 0.3786, "perfect_crystal's_ballistic_conductance_per_fOhm_m2": 0.804, "percent_of_channels_reflected": 52.9, "percent_that_must_reflect_for_want_of_a_channel_at_the_same_wavevector_of_this_cell": 11.0, "program's_estimate_of_the_k_sum's_error_in_the_conductance_percent": 0.6}, "PBEsol": {"specific_resistance_fOhm_m2": 1.3, "conductance_per_fOhm_m2": 0.4112, "perfect_crystal's_ballistic_conductance_per_fOhm_m2": 0.885, "percent_of_channels_reflected": 53.5, "percent_that_must_reflect_for_want_of_a_channel_at_the_same_wavevector_of_this_cell": 12.0, "program's_estimate_of_the_k_sum's_error_in_the_conductance_percent": 0.6}, "LAK": {"specific_resistance_fOhm_m2": 1.64, "conductance_per_fOhm_m2": 0.3255, "perfect_crystal's_ballistic_conductance_per_fOhm_m2": 0.698, "percent_of_channels_reflected": 53.4, "percent_that_must_reflect_for_want_of_a_channel_at_the_same_wavevector_of_this_cell": 12.0, "program's_estimate_of_the_k_sum's_error_in_the_conductance_percent": 0.6}, "PBEsol+SOC": {"specific_resistance_fOhm_m2": 1.51, "conductance_per_fOhm_m2": 0.3514, "perfect_crystal's_ballistic_conductance_per_fOhm_m2": 0.749, "percent_of_channels_reflected": 53.1, "percent_that_must_reflect_for_want_of_a_channel_at_the_same_wavevector_of_this_cell": 9.0, "program's_estimate_of_the_k_sum's_error_in_the_conductance_percent": 0.8}}, "clean_boundary's_specific_resistance_fOhm_m2": {"r²SCAN": 1.51, "PBEsol": 1.35, "LAK": 2.07, "PBEsol+SOC": 1.65}, "added_resistance_fOhm_m2": {"r²SCAN": -0.11, "PBEsol": -0.05, "LAK": -0.43, "PBEsol+SOC": -0.14}, "added_as_percent_of_the_clean": {"r²SCAN": -7, "PBEsol": -4, "LAK": -21, "PBEsol+SOC": -8}, "agreement": "All 4 methods with a value have it lower the resistance, by 4% to 21%.", "in_r²SCAN": {"guest's_neighbours_within_1.25_times_its_shortest_bonds_A": {"W": [2.02, 2.02, 2.07, 2.07, 2.24, 2.24]}, "widening_over_the_clean_boundary_A": 0.04, "grains'_slide_from_the_start_A": 0.04, "largest_change_in_a_distance_under_3.5_A_from_the_start_A": 0.01, "guest's_Bader_charge_e": -1.66}, "notes_on_the_results": {"doubts": ["The methods differ by more than twofold on what the guest adds, so its size is unsettled.", "In r²SCAN and PBEsol and LAK and PBEsol+SOC this cell or the clean one lacks the second, refined self-consistent run, so their difference is less sure."]}}, {"guests_per_nm2": 2.35, "guests'_spacing_along_their_rows_and_between_those_A": [5.5, 7.8], "doubts": ["Some of these results are doubtful; see the notes after them."], "results": {"r²SCAN": {"specific_resistance_fOhm_m2": 1.47, "conductance_per_fOhm_m2": 0.369, "perfect_crystal's_ballistic_conductance_per_fOhm_m2": 0.803, "percent_of_channels_reflected": 54.1, "percent_that_must_reflect_for_want_of_a_channel_at_the_same_wavevector_of_this_cell": 14.0, "program's_estimate_of_the_k_sum's_error_in_the_conductance_percent": 0.7}, "PBEsol": {"specific_resistance_fOhm_m2": 1.38, "conductance_per_fOhm_m2": 0.398, "perfect_crystal's_ballistic_conductance_per_fOhm_m2": 0.886, "percent_of_channels_reflected": 55.1, "percent_that_must_reflect_for_want_of_a_channel_at_the_same_wavevector_of_this_cell": 15.0, "program's_estimate_of_the_k_sum's_error_in_the_conductance_percent": 0.6}, "LAK": {"specific_resistance_fOhm_m2": 1.61, "conductance_per_fOhm_m2": 0.3293, "perfect_crystal's_ballistic_conductance_per_fOhm_m2": 0.699, "percent_of_channels_reflected": 52.9, "percent_that_must_reflect_for_want_of_a_channel_at_the_same_wavevector_of_this_cell": 14.0, "program's_estimate_of_the_k_sum's_error_in_the_conductance_percent": 0.7}, "PBEsol+SOC": {"specific_resistance_fOhm_m2": 1.57, "conductance_per_fOhm_m2": 0.3449, "perfect_crystal's_ballistic_conductance_per_fOhm_m2": 0.75, "percent_of_channels_reflected": 54.0, "percent_that_must_reflect_for_want_of_a_channel_at_the_same_wavevector_of_this_cell": 11.0, "program's_estimate_of_the_k_sum's_error_in_the_conductance_percent": 0.8}}, "clean_boundary's_specific_resistance_fOhm_m2": {"r²SCAN": 1.51, "PBEsol": 1.35, "LAK": 2.07, "PBEsol+SOC": 1.65}, "added_resistance_fOhm_m2": {"r²SCAN": -0.04, "PBEsol": 0.03, "LAK": -0.46, "PBEsol+SOC": -0.08}, "added_as_percent_of_the_clean": {"r²SCAN": -3, "PBEsol": 2, "LAK": -22, "PBEsol+SOC": -5}, "agreement": "The change is within our margin of 3% in some of the methods.", "in_r²SCAN": {"guest's_neighbours_within_1.25_times_its_shortest_bonds_A": {"W": [2.02, 2.02, 2.08, 2.08, 2.22, 2.22]}, "widening_over_the_clean_boundary_A": 0.09, "grains'_slide_from_the_start_A": 0.14, "largest_change_in_a_distance_under_3.5_A_from_the_start_A": 0.08, "guest's_Bader_charge_e": -1.66}, "notes_on_the_results": {"doubts": ["The methods differ by more than twofold on what the guest adds, so its size is unsettled.", "In r²SCAN and PBEsol and LAK and PBEsol+SOC this cell or the clean one lacks the second, refined self-consistent run, so their difference is less sure."]}}, {"guests_per_nm2": 4.69, "guests'_spacing_along_their_rows_and_between_those_A": [2.7, 7.8], "doubts": ["Some of these results are doubtful; see the notes after them."], "results": {"r²SCAN": {"specific_resistance_fOhm_m2": 1.42, "conductance_per_fOhm_m2": 0.3747, "perfect_crystal's_ballistic_conductance_per_fOhm_m2": 0.804, "percent_of_channels_reflected": 53.4, "percent_that_must_reflect_for_want_of_a_channel_at_the_same_wavevector_of_this_cell": 17.0, "program's_estimate_of_the_k_sum's_error_in_the_conductance_percent": 0.7}, "PBEsol": {"specific_resistance_fOhm_m2": 1.37, "conductance_per_fOhm_m2": 0.4005, "perfect_crystal's_ballistic_conductance_per_fOhm_m2": 0.886, "percent_of_channels_reflected": 54.8, "percent_that_must_reflect_for_want_of_a_channel_at_the_same_wavevector_of_this_cell": 18.0, "program's_estimate_of_the_k_sum's_error_in_the_conductance_percent": 0.7}, "LAK": {"specific_resistance_fOhm_m2": 1.53, "conductance_per_fOhm_m2": 0.3378, "perfect_crystal's_ballistic_conductance_per_fOhm_m2": 0.699, "percent_of_channels_reflected": 51.7, "percent_that_must_reflect_for_want_of_a_channel_at_the_same_wavevector_of_this_cell": 16.0, "program's_estimate_of_the_k_sum's_error_in_the_conductance_percent": 0.7}, "PBEsol+SOC": {"specific_resistance_fOhm_m2": 1.66, "conductance_per_fOhm_m2": 0.3339, "perfect_crystal's_ballistic_conductance_per_fOhm_m2": 0.75, "percent_of_channels_reflected": 55.5, "percent_that_must_reflect_for_want_of_a_channel_at_the_same_wavevector_of_this_cell": 16.0, "program's_estimate_of_the_k_sum's_error_in_the_conductance_percent": 0.7}}, "clean_boundary's_specific_resistance_fOhm_m2": {"r²SCAN": 1.51, "PBEsol": 1.35, "LAK": 2.07, "PBEsol+SOC": 1.65}, "added_resistance_fOhm_m2": {"r²SCAN": -0.08, "PBEsol": 0.02, "LAK": -0.54, "PBEsol+SOC": 0.02}, "added_as_percent_of_the_clean": {"r²SCAN": -5, "PBEsol": 1, "LAK": -26, "PBEsol+SOC": 1}, "agreement": "The change is within our margin of 3% in some of the methods.", "in_r²SCAN": {"guest's_neighbours_within_1.25_times_its_shortest_bonds_A": {"W": [2.05, 2.05, 2.14, 2.14, 2.21, 2.21]}, "widening_over_the_clean_boundary_A": 0.19, "grains'_slide_from_the_start_A": 0.26, "largest_change_in_a_distance_under_3.5_A_from_the_start_A": 0.14, "guest's_Bader_charge_e": -1.63}, "notes_on_the_results": {"doubts": ["The methods differ by more than twofold on what the guest adds, so its size is unsettled.", "In r²SCAN and PBEsol and LAK and PBEsol+SOC this cell or the clean one lacks the second, refined self-consistent run, so their difference is less sure."]}}], "the_boundary": {"about": "In r²SCAN, for the clean boundary in the periodic bicrystal. A bond joins atoms within 3.83 Å. An atom is disturbed if its neighbours lie, as a root mean square, over a tenth of the shortest bond from their places in either grain.", "lattice_constants_A": [3.169, 3.169, 3.169], "energy_J_m2": 0.885, "excess_volume_A3_per_A2": 0.08, "repeat's_area_A2": 21.3, "the_boundary's_plane_is": "no mirror or glide plane", "disturbed_atoms_per_nm2": 28.2, "net_bonds_missing_per_nm2": 9.4, "shortest_distances_A": {"bicrystal": {"W–W": 2.72}, "bulk": {"W–W": 2.74}}}, "structure_at_4.69_guests_per_nm2": {"guest's_place_among_the_atoms_between_counted_from_0": 15, "repeat_in_the_plane_A": [[7.7624, 0.0, 0.0], [0.0, 2.7444, 0.0]], "lower_crystal": {"fills_the_heights_below_A": 3.329, "vectors_A": [[0.0, -2.7444, 0.0], [2.5875, 0.9148, 0.0], [-1.2937, 0.9148, 2.2408]], "atoms_A": [["W", 6.475, 0.931, 6.691]]}, "atoms_between_A": [["W", 0.005, 0.017, 4.445], ["W", 2.593, 0.931, 4.446], ["W", 5.182, 1.845, 4.448], ["W", 6.477, 0.932, 6.69], ["W", 1.297, 1.846, 6.692], ["W", 3.886, 0.016, 6.692], ["W", 5.184, 1.85, 8.921], ["W", 2.587, 0.931, 8.927], ["W", 0.014, 0.017, 8.94], ["W", 3.881, 0.023, 11.131], ["W", 6.492, 0.929, 11.176], ["W", 1.301, 1.867, 11.203], ["W", 5.148, 1.784, 13.312], ["W", 2.637, 0.948, 13.431], ["W", 0.074, 0.115, 13.527], ["N", 5.957, 0.344, 14.67], ["W", 4.077, 0.114, 15.814], ["W", 1.513, 0.945, 15.91], ["W", 6.765, 1.783, 16.028], ["W", 2.852, 1.866, 18.137], ["W", 5.423, 0.93, 18.163], ["W", 0.272, 0.023, 18.209], ["W", 4.137, 0.015, 20.396], ["W", 1.565, 0.931, 20.41], ["W", 6.729, 1.85, 20.415], ["W", 5.438, 0.932, 22.652], ["W", 0.267, 0.016, 22.648], ["W", 2.856, 1.846, 22.648]], "upper_crystal": {"fills_the_heights_above_A": 23.769, "vectors_A": [[2.5875, -0.9148, 0.0], [0.0, 2.7444, 0.0], [-1.2937, -0.9148, 2.2408]], "atoms_A": [["W", 6.734, 1.845, 20.408]]}}, "run_times": ["r²SCAN relaxation between two leads, in our DFT code, 2 runs (45 to 46 atoms): 44 to 156 s each on 16 vCPUs (AMD EPYC, Intel Xeon 6975P-C).", "r²SCAN relaxation of a bicrystal and its third vector, in our DFT code, 4 runs (78 to 157 atoms): 59 to 250 s each on 32 vCPUs (AMD EPYC, AMD EPYC 9755, Intel Xeon).", "r²SCAN relaxation between two leads, in our DFT code, 2 runs (91 to 181 atoms): 160 to 575 s each on 32 vCPUs (AMD EPYC, Intel Xeon).", "r²SCAN transmission in our DFT code, 2 runs (139 to 277 atoms): 269 to 734 s each on one H100.", "PBEsol transmission in our DFT code, 2 runs (139 to 277 atoms): 256 to 734 s each on one H100.", "LAK transmission in our DFT code, 2 runs (139 to 277 atoms): 350 to 1,162 s each on one H100.", "transmission in our DFT code, with no result as it ran out of memory: 163 s on one H100.", "PBEsol+SOC transmission in our DFT code, in which at least one calculation stopped for want of memory: 3 s on 32 vCPUs (AMD EPYC).", "PBEsol+SOC transmission in our DFT code, 4 runs (69 to 277 atoms): 501 to 8,786 s each on one H100.", "r²SCAN transmission in our DFT code, 2 runs (69 to 70 atoms): 2,826 to 3,706 s each on 16 vCPUs (AMD EPYC, Intel Xeon 6975P-C).", "PBEsol transmission in our DFT code, 2 runs (69 to 70 atoms): 2,898 to 4,125 s each on 16 vCPUs (AMD EPYC 9755, Intel Xeon).", "LAK transmission in our DFT code, 2 runs (69 to 70 atoms): 2,486 to 3,277 s each on 16 vCPUs (AMD EPYC, Intel Xeon).", "r²SCAN relaxation of a bicrystal and its third vector, in our DFT code, 2 runs (39 to 40 atoms): 138 to 153 s each on 16 vCPUs (AMD EPYC, Intel Xeon)."]}